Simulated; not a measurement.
{"material": "Mo(110) on Ga₂O₃(100) (β-gallia structure)", "family": "metal films on oxides and halides", "design": {"metal": "Mo(110)", "substrate": "Ga2O3(100)"}, "interface": "Mo(110) on Ga₂O₃(100) (β-gallia structure)", "metal_structure": "bcc", "model": "A clean film on a clean face, at 0 K. It is strained to a common cell with at least six of its atoms to a layer, and never to a smaller one or a multiple of that, even where the two lattices match, so it usually meets the face at many different sites. The work of adhesion is the work to part them, or twice the metal's surface energy if that is less. The contact angle follows from it by the Young–Dupré equation.", "method": "r²SCAN+rVV10 with PAW at 450 eV, in the DFT code. The learned potential PET-MAD searched for the face's reconstruction and the film's placing, and DFT relaxed the lowest that it found, with the ceramic's lower half held and the film's outer layers rigid. There is no dipole correction. Each material's crystal and surface energy, and an insulator's band edges, were calculated once beforehand, and aren't among this design's timed runs.", "check_against_measurements": {"summary": "The work of adhesion was compared with published wetting, mostly read at second hand (Harding 1970, Ogino 1973, Li 1992, Gladkikh 2015, and others). Nearly all is of liquid drops, whose works were divided by 0.78, the median ratio of the liquids' measured tensions to the calculated surface energies. On 46 pairs, changes were 0.73 J/m² off, against 0.84 for predicting none, but changes of substrate alone were no better than predicting none, and Fe, Co and Ni on silica came out about 1 J/m² too low. So the least change is supported only for a change of metal. A single contact angle, fitted to all pairs, does better, at 0.60. Pairs that reacted in the laboratory were left out, though some are allowed here, such as Ti on MgO. The angle was not scored, and the height and the barrier are unchecked. Three pairs that were found later, on Y₂O₃ and BaTiO₃, were missed by 0.4 to 0.6 J/m², and leave those figures nearly as they are. Only 16 of the listed crystals were compared, so the rest are unchecked, as are films of Sb, Bi and compounds.", "properties": {"work of adhesion": {"bar": "missed, with an error in a change of 0.73 J/m² where at most 0.45 was allowed, and 73% of signs right where 80% were needed", "least_change_taken_as_resolved": "0.8 J/m²"}}, "failed": {"a work of adhesion's change between two substrates": "an error in a change of 0.68 J/m², against a bar of 0.45 and 0.60 for predicting no change"}}, "warnings": ["A barrier below about 1 eV may be no barrier at all, since r²SCAN's Fermi level stops near its own conduction edge, which lies up to 0.8 eV below HSE06's."], "work_of_adhesion_J_per_m2": 1.73, "work_to_part_J_per_m2": 1.73, "work_to_part_before_sides_relax_J_per_m2": 3.77, "work_to_part_by_PET_MAD_J_per_m2": 1.23, "contact_angle_degrees": 119, "metal_surface_energy_J_per_m2": 3.37, "ceramic_surface_energy_mean_of_both_faces_J_per_m2": 0.88, "first_layer_above_highest_ceramic_atom_angstrom": 1.43, "first_layer_to_nearest_ceramic_atom": {"Mo–O": {"least_angstrom": 2.1, "mean_angstrom": 2.27}, "Mo–Ga": {"least_angstrom": 2.59, "mean_angstrom": 2.96}}, "area_angstrom2": 70.3, "film_principal_strains": [0.053, -0.0448], "angle_as_laid_between_film_shortest_in_plane_bond_and_face_shortest_repeat_degrees": 12.0, "k_mesh": [4, 3, 1], "electron_barrier_with_HSE06_edges_eV": 0.04, "ceramic_HSE06_gap_on_its_mesh_eV": 4.26, "barrier_range_over_the_middle_atoms_eV": 0.71, "barrier_definition": "The bulk's HSE06 conduction edge, lined up on the electrostatic potential at the slab's middle atoms, less the slab's r²SCAN+rVV10 Fermi level. The range is the span of those atoms' line-ups. That span is between single sites of a thin, relaxed slab, and isn't the mean's error. In 101 test designs the innermost atoms alone moved the mean by at most about 0.25 eV.", "bulk_HSE06_and_r2SCAN_edges_seconds_on_16_CPUs": 66, "structure_relaxed_by_PET_MAD": {"cell_angstrom": [[3.032, 5.794, 0.0], [-9.097, 5.794, 0.0], [0.0, 0.0, 29.939]], "elements": ["O", "O", "O", "O", "O", "O", "O", "O", "Ga", "Ga", "Ga", "Ga", "Ga", "Ga", "Ga", "Ga", "O", "O", "O", "O", "O", "O", "O", "O", "Ga", "Ga", "Ga", "Ga", "Ga", "Ga", "Ga", "Ga", "O", "O", "O", "O", "O", "O", "O", "O", "O", "O", "O", "O", "O", "O", "O", "O", "Ga", "Ga", "Ga", "Ga", "Ga", "Ga", "Ga", "Ga", "O", "O", "O", "O", "O", "O", "O", "O", "Ga", "Ga", "Ga", "Ga", "Ga", "Ga", "Ga", "Ga", "O", "O", "O", "O", "O", "O", "O", "O", "Mo", "Mo", "Mo", "Mo", "Mo", "Mo", "Mo", "Mo", "Mo", "Mo", "Mo", "Mo", "Mo", "Mo", "Mo", "Mo", "Mo", "Mo", "Mo", "Mo", "Mo", "Mo", "Mo", "Mo", "Mo", "Mo", "Mo", "Mo", "Mo", "Mo", "Mo", "Mo", "Mo", "Mo", "Mo", "Mo", "Mo", "Mo", "Mo", "Mo"], "positions_angstrom": [[-6.066, 11.416, 5.5], [-6.066, 5.622, 5.5], [-0.001, 5.622, 5.5], [-3.034, 5.622, 5.5], [-6.063, 8.907, 5.521], [-3.031, 8.907, 5.521], [0.002, 3.113, 5.521], [-3.031, 3.113, 5.521], [-4.549, 10.165, 5.765], [-4.549, 4.37, 5.765], [1.515, 4.37, 5.765], [-1.517, 4.37, 5.765], [-6.063, 7.26, 6.404], [-3.031, 7.26, 6.404], [0.001, 1.465, 6.404], [0.001, 7.26, 6.404], [-4.548, 7.25, 7.475], [-1.515, 7.25, 7.475], [-7.58, 7.25, 7.475], [-1.515, 1.456, 7.475], [-4.548, 10.197, 7.658], [-4.548, 4.403, 7.658], [1.517, 4.403, 7.658], [-1.515, 4.403, 7.658], [-6.064, 10.16, 8.669], [-6.064, 4.366, 8.669], [0.001, 4.366, 8.669], [-3.032, 4.366, 8.669], [-4.548, 7.35, 9.451], [-1.516, 7.35, 9.451], [-7.581, 7.35, 9.451], [-1.516, 1.556, 9.451], [-6.064, 8.558, 9.529], [-3.032, 8.558, 9.529], [-0.0, 2.764, 9.529], [-3.032, 2.764, 9.529], [-6.064, 5.952, 9.618], [-3.032, 5.952, 9.618], [-0.0, 0.158, 9.618], [0.0, 5.952, 9.618], [-4.533, 7.128, 11.509], [-1.517, 7.129, 11.482], [-7.569, 7.106, 11.476], [-1.552, 1.326, 11.505], [-4.536, 10.318, 11.546], [-4.528, 4.525, 11.577], [1.488, 4.526, 11.592], [-1.519, 4.51, 11.645], [-6.073, 11.521, 11.577], [-6.046, 5.729, 11.581], [-0.018, 5.742, 11.62], [-3.014, 5.736, 11.604], [-4.564, 8.735, 12.433], [-4.591, 2.916, 12.442], [1.497, 2.901, 12.413], [-1.576, 2.892, 12.504], [-6.085, 8.694, 13.498], [-3.055, 8.761, 13.549], [-0.008, 2.779, 13.487], [-3.128, 2.902, 13.573], [-6.002, 5.812, 13.558], [-2.928, 5.94, 13.582], [0.012, -0.019, 13.513], [-0.018, 5.877, 13.645], [-4.482, 6.102, 14.514], [-1.496, 5.595, 14.685], [-7.56, 5.837, 14.508], [1.54, 5.678, 14.557], [-6.11, 8.764, 15.45], [-3.095, 8.863, 15.491], [-0.007, 2.697, 15.415], [-3.301, 3.169, 15.489], [-4.65, 10.151, 15.59], [-4.154, 4.989, 15.923], [1.384, 4.095, 15.511], [-1.527, 3.881, 15.421], [-4.558, 7.614, 15.549], [-1.582, 6.372, 16.383], [-7.442, 7.333, 15.559], [-1.116, 1.178, 15.775], [-6.264, 17.576, 17.91], [-4.988, 15.446, 17.814], [-3.932, 12.979, 17.785], [-10.397, 19.318, 17.831], [-9.084, 17.042, 17.741], [-7.775, 14.846, 17.857], [-3.603, 18.228, 17.802], [-2.294, 16.013, 17.81], [-11.703, 16.518, 17.736], [-7.638, 19.833, 17.612], [-5.561, 19.086, 19.959], [-4.296, 16.773, 20.013], [-3.116, 14.452, 19.99], [-9.466, 20.8, 19.933], [-8.294, 18.488, 19.977], [-7.068, 16.177, 19.978], [-5.837, 13.866, 19.978], [-4.615, 11.552, 19.975], [-11.01, 17.895, 19.966], [-9.816, 15.576, 19.96], [-6.3, 17.626, 22.216], [-5.087, 15.309, 22.216], [-3.874, 12.991, 22.216], [-10.242, 19.365, 22.216], [-9.029, 17.047, 22.216], [-7.816, 14.729, 22.216], [-3.571, 18.206, 22.216], [-2.358, 15.888, 22.216], [-11.758, 16.468, 22.216], [-7.513, 19.944, 22.216], [-5.542, 19.075, 24.439], [-4.329, 16.757, 24.439], [-3.116, 14.44, 24.439], [-9.484, 20.813, 24.439], [-8.271, 18.496, 24.439], [-7.058, 16.178, 24.439], [-5.845, 13.86, 24.439], [-4.632, 11.542, 24.439], [-11.0, 17.916, 24.439], [-9.787, 15.598, 24.439]]}, "structure_relaxed_by_DFT": {"cell_angstrom": [[3.032, 5.794, 0.0], [-9.097, 5.794, 0.0], [0.0, 0.0, 29.939]], "elements": ["O", "O", "O", "O", "O", "O", "O", "O", "Ga", "Ga", "Ga", "Ga", "Ga", "Ga", "Ga", "Ga", "O", "O", "O", "O", "O", "O", "O", "O", "Ga", "Ga", "Ga", "Ga", "Ga", "Ga", "Ga", "Ga", "O", "O", "O", "O", "O", "O", "O", "O", "O", "O", "O", "O", "O", "O", "O", "O", "Ga", "Ga", "Ga", "Ga", "Ga", "Ga", "Ga", "Ga", "O", "O", "O", "O", "O", "O", "O", "O", "Ga", "Ga", "Ga", "Ga", "Ga", "Ga", "Ga", "Ga", "O", "O", "O", "O", "O", "O", "O", "O", "Mo", "Mo", "Mo", "Mo", "Mo", "Mo", "Mo", "Mo", "Mo", "Mo", "Mo", "Mo", "Mo", "Mo", "Mo", "Mo", "Mo", "Mo", "Mo", "Mo", "Mo", "Mo", "Mo", "Mo", "Mo", "Mo", "Mo", "Mo", "Mo", "Mo", "Mo", "Mo", "Mo", "Mo", "Mo", "Mo", "Mo", "Mo", "Mo", "Mo"], "positions_angstrom": [[-6.066, 11.416, 5.5], [-6.066, 5.622, 5.5], [-0.001, 5.622, 5.5], [-3.034, 5.622, 5.5], [-6.063, 8.907, 5.521], [-3.031, 8.907, 5.521], [0.002, 3.113, 5.521], [-3.031, 3.113, 5.521], [-4.549, 10.165, 5.765], [-4.549, 4.37, 5.765], [1.515, 4.37, 5.765], [-1.517, 4.37, 5.765], [-6.063, 7.26, 6.404], [-3.031, 7.26, 6.404], [0.001, 1.465, 6.404], [0.001, 7.26, 6.404], [-4.548, 7.25, 7.475], [-1.515, 7.25, 7.475], [-7.58, 7.25, 7.475], [-1.515, 1.456, 7.475], [-4.548, 10.197, 7.658], [-4.548, 4.403, 7.658], [1.517, 4.403, 7.658], [-1.515, 4.403, 7.658], [-6.064, 10.16, 8.669], [-6.064, 4.366, 8.669], [0.001, 4.366, 8.669], [-3.032, 4.366, 8.669], [-4.548, 7.35, 9.451], [-1.516, 7.35, 9.451], [-7.581, 7.35, 9.451], [-1.516, 1.556, 9.451], [-6.064, 8.558, 9.529], [-3.032, 8.558, 9.529], [0.0, 2.764, 9.529], [-3.032, 2.764, 9.529], [-6.064, 5.952, 9.618], [-3.032, 5.952, 9.618], [0.0, 0.158, 9.618], [0.0, 5.952, 9.618], [-4.535, 7.129, 11.473], [-1.523, 7.123, 11.448], [-7.567, 7.109, 11.445], [-1.548, 1.322, 11.467], [-4.532, 10.304, 11.504], [-4.53, 4.515, 11.529], [1.488, 4.51, 11.552], [-1.517, 4.495, 11.59], [-6.068, 11.504, 11.571], [-6.046, 5.718, 11.587], [-0.017, 5.73, 11.622], [-3.015, 5.722, 11.613], [-4.567, 8.732, 12.437], [-4.595, 2.913, 12.428], [1.497, 2.896, 12.422], [-1.568, 2.888, 12.493], [-6.084, 8.69, 13.477], [-3.055, 8.752, 13.516], [-0.011, 2.773, 13.467], [-3.12, 2.89, 13.522], [-5.994, 5.81, 13.527], [-2.94, 5.905, 13.555], [0.021, -0.028, 13.465], [-0.03, 5.858, 13.594], [-4.485, 6.1, 14.509], [-1.499, 5.567, 14.658], [-7.56, 5.84, 14.479], [1.541, 5.657, 14.5], [-6.102, 8.77, 15.459], [-3.07, 8.86, 15.495], [-0.006, 2.698, 15.426], [-3.32, 3.132, 15.474], [-4.646, 10.161, 15.559], [-4.17, 4.996, 15.925], [1.378, 4.093, 15.454], [-1.55, 3.863, 15.393], [-4.537, 7.622, 15.512], [-1.604, 6.374, 16.329], [-7.421, 7.323, 15.533], [-1.079, 1.145, 15.707], [-6.27, 17.62, 17.856], [-4.974, 15.456, 17.775], [-3.966, 12.983, 17.738], [-10.407, 19.359, 17.814], [-9.087, 17.069, 17.709], [-7.746, 14.857, 17.824], [-3.638, 18.26, 17.741], [-2.276, 16.022, 17.757], [-11.664, 16.534, 17.734], [-7.612, 19.894, 17.645], [-5.558, 19.127, 19.92], [-4.284, 16.806, 19.984], [-3.123, 14.476, 19.97], [-9.49, 20.841, 19.925], [-8.291, 18.541, 19.95], [-7.051, 16.227, 19.929], [-5.829, 13.906, 19.96], [-4.627, 11.59, 19.943], [-11.016, 17.936, 19.932], [-9.808, 15.631, 19.936], [-6.3, 17.663, 22.177], [-5.088, 15.345, 22.177], [-3.875, 13.028, 22.177], [-10.242, 19.401, 22.177], [-9.03, 17.084, 22.177], [-7.817, 14.766, 22.177], [-3.572, 18.242, 22.177], [-2.359, 15.925, 22.177], [-11.759, 16.504, 22.177], [-7.513, 19.981, 22.177], [-5.542, 19.112, 24.4], [-4.33, 16.794, 24.4], [-3.117, 14.476, 24.4], [-9.484, 20.85, 24.4], [-8.271, 18.532, 24.4], [-7.058, 16.214, 24.4], [-5.846, 13.897, 24.4], [-4.633, 11.579, 24.4], [-11.0, 17.953, 24.4], [-9.788, 15.635, 24.4]]}, "notes_on_the_results": {"warnings": ["The ceramic's highest atom, from which the height is taken, is one O that stands 0.80 Å higher than the top of the bare face. It needn't have risen alone."]}, "run_times": ["search of a film's placings with PET-MAD (120 atoms): 93 s on 16 vCPUs (Intel Xeon).", "r²SCAN+rVV10 relaxation of a slab, 5 runs (40 to 120 atoms): 18 to 1,223 s each on 16 vCPUs (AMD EPYC).", "r²SCAN+rVV10 levels of a slab (120 atoms): 98 s on 16 vCPUs (AMD EPYC)."]}